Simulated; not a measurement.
{"formula": "Sr3LaAs3", "space_group": "P2_13", "property": "refractive index and optical absorption", "method": {"name": "r²SCAN+rVV10 by independent particles, moved to HSE06's gap, without excitons, local fields, phonons or spin–orbit coupling", "program": "dft", "known_error": "In our tests on 54 crystals with direct gaps over 1.2 eV, it missed the refractive index measured below the gap by 3% on average, while Abbe numbers were about a quarter too high, and absorption near the edge was often only half the measured."}, "notes": ["r²SCAN+rVV10 misplaces the f levels of La, so the transitions from or to them are unreliable.", "The onsets share the error of HSE06's gap. In our tests on 150 semiconductors to which it gave 1 to 4 eV, HSE06 missed the measured gap by 0.3 eV on average, and was up to about 1 eV too narrow in ionic ones.", "The remaining notes are on the crystal's structure and ground state.", "The gap in r²SCAN+rVV10 is typically 20 to 30% too narrow, by our tests."], "caution": "Some of these results are doubtful; see the notes after them.", "values": {"refractive_index_at_long_wavelengths": 3.04, "electronic_permittivity": 9.27, "refractive_index_at_589_nm": 3.94, "abbe_number": null, "onset_of_direct_absorption_at_1_per_μm_eV": 1.67, "onset_above_band_gap_eV": 0.02, "onset_of_direct_absorption_at_10_per_μm_eV": 2.14, "direct_absorption_at_589_nm_per_μm": 8.9, "efficiency_of_an_ideal_solar_cell_0.5_μm_thick_by_direct_absorption_percent": 28.9}, "structure": {"cell": {"a": 9.37}, "sites": [["Sr", "4a", 0.0667, 0.0667, 0.0667], ["Sr", "4a", 0.5701, 0.5701, 0.5701], ["Sr", "4a", 0.8145, 0.8145, 0.8145], ["La", "4a", 0.314, 0.314, 0.314], ["As", "12b", 0.007, 0.2503, 0.3789]], "relaxed_in": "r²SCAN+rVV10", "starting_structure": "a calculated one from the Alexandria database"}, "ground_state": {"method": "r²SCAN+rVV10", "program": "dft", "energy_above_hull_meV_per_atom": 0, "magnetic_order": "none"}, "notes_on_the_results": {"notes": ["Every transition is moved up by 0.25 eV, which makes the least direct gap 1.65 eV, as in HSE06. That is also its band gap.", "The transition across r²SCAN+rVV10's least direct gap, at Γ, is allowed: its Kane energy 2|p|²/m is 1.78 eV, as a mean over polarisations. Several states lie at each end, and the Kane energy is summed over those at one end.", "Up to 9 eV, the mean ε₂, smoothed by 0.1 eV, has peaks of 13 at 2.7 eV and 8.7 at 5.1 eV.", "Light of 589 nm lies above the direct gap, so the index there is the real part of a complex one, which we haven't tested and which can change fast with the wavelength. The index rises by 0.3033 from 656 to 486 nm, for an Abbe number of 9.7, which doesn't count, since the crystal absorbs at or near those wavelengths.", "Sunlight (AM1.5G) offers 24.1 mA/cm² above the band gap of 1.65 eV, of which a film 500 nm thick on a mirror, with no reflection at its front, absorbs 23.2. With only the radiative loss of a perfect absorber with that gap, a film's efficiency would be 28.9%.", "Spin–orbit coupling, which is left out, narrows the band gap by 0.08 eV, and may move the onsets by as much."]}, "run_times": {"this_property": ["HSE06 single point with band energies (28 atoms, 3×3×3 k-mesh, bands at 2 k-points): 57 s on 32 vCPUs (AMD EPYC).", "r²SCAN+rVV10 single point with independent-particle optics (28 atoms, 3×3×3 k-mesh, 424 bands, k·p interpolation between the k-points): 99 s on 4 vCPUs (AMD EPYC).", "r²SCAN+rVV10 single point with independent-particle optics (28 atoms, 3×3×3 k-mesh, 1 k-point for the optics, 152 empty bands): 60 s on 4 vCPUs (AMD EPYC).", "Together these used 41 vCPU-minutes."]}}